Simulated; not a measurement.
{"fragment": "acac", "formula": "C5H7O2", "abbreviations": {"acac": "acetylacetonate, C5H7O2"}, "face": "CoSi₂(111)", "about": "Part of a network of reactions for the thermal atomic layer deposition of CoSi2 on itself. The slab was cut from the crystal at rev-vdW-DF2's lattice (a = 5.349 Å), and is 10.7 Å thick, with its lowest 50% of atoms held and Si outermost. In rev-vdW-DF2 it had the lowest surface energy of 18 endings of 9 low-index faces that aren't polar, each in its smallest cell, at chemical potentials midway between those of the film's equilibria with its two neighbouring solids. In rev-vdW-DF2's tests of this slab with Cl, CO and an adatom, a finer k-mesh than the energies' moved an energy of adsorption by up to 0.02 eV (1.6%), a wider cell (where the site was the same) by 0.01 eV (1.2%), and more held layers by 0.09 eV (7.5%), where the percentages are of those energies' mean size.", "method": "Plane-wave PAW DFT. rev-vdW-DF2 made the structures and vibrations, from starts that learned potentials proposed, and r²SCAN+rVV10, optB88-vdW and RPBE are single points on those structures. optB88-vdW is close kin to rev-vdW-DF2, so their agreement shows little, and RPBE has no dispersion, so it binds large fragments too weakly. A star marks what is adsorbed. Each fragment is alone in its cell on a clean face, where a film that grows is crowded and rough. Energies are electronic, with no zero-point energy unless they say so. The slab is Co36Si72, with its lowest 54 atoms held, in a cell of 1.12 nm² by 30 Å, with a dipole correction. Its k-mesh is 2×2 shifted for structures and 3×3 shifted for energies, which are extrapolated from a Gaussian smearing of 0.2 eV. Each energy had a search for lower electronic states. rev-vdW-DF2's also tested for a magnet, and the other methods have spin only where it found one. Free molecules and solids were relaxed in rev-vdW-DF2 too, in cells and meshes of their own, and each method has one cutoff for them and the slab. Atoms count as bonded within 1.22 times the sum of their covalent radii plus 0.1 Å, and hollows of different stacking aren't told apart. Wavenumbers are with the slab held still, so by the reduced mass the stretch of a bond to one of its atoms is too low, by up to about half where that atom is much the lighter.", "search": "The learned potential PET-MAD relaxed 112 starts, which were made by docking it at random sites. It then tried 96 changes to the lowest. Another learned potential relaxed 144 more starts. DFT relaxed 5 of the proposed structures.", "known_errors": ["Against 9 binding energies of H, O and small molecules on Ru, Rh and Ir, derived from measurements, the mean absolute error was 0.33 eV (29% of the mean size) in rev-vdW-DF2, 0.49 (43%) in r²SCAN+rVV10, 0.33 (29%) in optB88-vdW and 0.29 (25%) in RPBE. In rev-vdW-DF2, all of them were too strong. RPBE's error is mostly that of NH₃ and two alkanes, which it binds too weakly or not at all. In rev-vdW-DF2, 7 differences between them of over 0.2 eV (0.61 on average) were 25% off, and 100% had the right sign. So rev-vdW-DF2 missed our pass mark (0.2 eV and 25%, with differences under 50% off and 85% right in sign). Trends between faces are barely tested. No measured case had a halogen, a precursor or a large ligand, or was on Mo or a compound.", "A random 75 early fragments were searched again, about three times as hard and from another seed. In rev-vdW-DF2 that found a state over 0.1 eV lower (3% of a mean formation energy) in 6 of them, by at most 0.8 eV. The larger ones among them had had about 50 to 65 starts on PET-MAD, where later ones have 112."], "first_starts_that_became_something_else_on_PET-MAD": {"CH3C(CH)O* + CH3CO*": 1}, "formation_energy_eV": {"reaction": "5 CH4(g) + 2 H2O(g) → acac* + 8.5 H2(g)", "rev-vdW-DF2": 4.35, "r²SCAN+rVV10": 4.81, "optB88-vdW": 4.12, "RPBE": 6.26, "range": "2.14 eV, 44% of their mean size (0.69 eV without RPBE)", "signs": "agree"}, "in_rev-vdW-DF2": {"bonded": "O to 1 Si (×2)", "bonds_to_the_slab_Å": {"O6–Si(s)": [1.75], "O14–Si(s)": [1.75]}, "own_bonds_Å": {"C1–C5": 1.49, "C5–O6": 1.31, "C5–C7": 1.4, "C7–C9": 1.4, "C9–C10": 1.49, "C9–O14": 1.31}, "bader_charge_e": -1.02, "bader_charges_e": {"C1": 0.01, "C5": 0.7, "O6": -1.34, "C7": -0.01, "C9": 0.7, "C10": 0.01, "O14": -1.34}, "work_function_eV": {"clean": 5.15, "with_it": 3.86}, "largest_move_of_a_slab_atom_Å": 0.16, "poses_and_their_eV_above_it_on_the_structures_mesh": [["O to 1 Si (×2)", 0.0], ["O to 1 Si (×2)", 0.02], ["O to 1 Co and 1 Si; O to 1 Si", 0.07], ["C to 1 Si; O to 1 Co and 1 Si; O to 1 Si", 0.08]], "structure_Å": "C1 0.00 0.00 3.29; H2 0.61 0.47 2.50; H3 -0.18 0.72 4.10; H4 0.59 -0.85 3.67; C5 -1.26 -0.50 2.68; O6 -1.14 -1.34 1.69; C7 -2.52 -0.12 3.17; H8 -2.52 0.55 4.03; C9 -3.77 -0.50 2.68; C10 -5.04 -0.01 3.27; H11 -5.64 -0.86 3.64; H12 -5.65 0.46 2.48; H13 -4.87 0.71 4.09; O14 -3.89 -1.34 1.68; Si(s) -0.65 -1.39 0.01; Si(s) -4.42 -1.40 0.01"}, "run_times": ["a search for a fragment's poses with the learned potential PET-MAD (122 atoms): 1,440 s on 16 vCPUs (AMD EPYC).", "relaxations with a learned potential, and not DFT (122 atoms): 28 s on one shared H100.", "rev-vdW-DF2 relaxation of a slab, 6 runs (108 to 122 atoms): 32 to 412 s each on 16 vCPUs (AMD EPYC).", "rev-vdW-DF2 single point on a slab, with a search for lower electronic states, 3 runs (108 to 122 atoms): 27 to 483 s each on 16 vCPUs (AMD EPYC).", "r²SCAN+rVV10 single point on a slab, with a search for lower electronic states, 2 runs (108 to 122 atoms): 159 to 329 s each on 16 vCPUs (AMD EPYC).", "optB88-vdW single point on a slab, with a search for lower electronic states, 2 runs (108 to 122 atoms): 43 to 100 s each on 16 vCPUs (AMD EPYC).", "RPBE single point on a slab, with a search for lower electronic states, 2 runs (108 to 122 atoms): 38 to 77 s each on 16 vCPUs (AMD EPYC).", "rev-vdW-DF2 force constants of an adsorbate by finite differences in the DFT code, 3 runs (122 atoms): 609 to 947 s each on 16 vCPUs (AMD EPYC)."]}